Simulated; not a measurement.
{"formula": "RhB", "space_group": "Pnma", "property": "Bader charges", "method": {"name": "r²SCAN, with Bader's analysis of the density", "program": "our DFT code", "known_error": "In our tests on over 100 crystals, our DFT code's and VASP's mean charges of an element differed by 0.01 e in the median, and by about 0.3 e at most, in perchlorates, where our DFT code's match a calculation with all the electrons."}, "notes": ["A Bader charge is not an oxidation state: in a salt it's usually smaller, and in an alloy it also counts how the atoms share the space.", "Our own script averages the atoms' charges, and gives any maximum of the density on a bond between two like atoms of a non-metal or metalloid to those atoms.", "Electrons between the atoms, as in an electride, count as an atom's unless the density has a maximum there."], "caution": "The crystal's structure or ground state is in some doubt; see the notes after the results.", "structure": {"cell": {"a": 5.623, "b": 3.329, "c": 4.131}, "sites": [["Rh", "4c", 0.1752, 0.25, 0.1258], ["B", "4c", 0.0259, 0.25, 0.6199]], "relaxed_in": "r²SCAN", "starting_structure": "a calculated one from the Alexandria database"}, "values": {"mean_charges_e": {"Rh": -0.05, "B": 0.05}, "mean_basin_volumes_Å3": {"Rh": 12.9, "B": 6.5}}, "ground_state": {"method": "r²SCAN", "program": "our DFT code", "energy_above_hull_meV_per_atom": 71, "magnetic_order": "none"}, "notes_on_the_results": {"notes": ["The remaining notes are on the crystal's structure and ground state.", "The crystal lies 71 meV per atom above another structure of this formula, one from the Materials Project in space group P6_3/mmc."]}, "run_times": {"this_property": ["Our DFT code, r²SCAN single point with Bader charges (8 atoms, 1,176 k-points): 21 s on 4 vCPUs (AMD EPYC)."]}}